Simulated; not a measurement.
{"material": "amorphous SiO₂/largely crystalline HfO₂ with an oxide layer of Lu", "family": "dipole layers between amorphous silica and largely crystalline hafnia", "design": {"dopant": "Lu", "codopant": null, "share": 50}, "added_cations_1e14_per_cm2": {"Lu": 7.26}, "method": "Learned potentials made this structure. NEP89 quenched the two films, and PET-MAD relaxed them, and then, with every mass set to 25 u, melted the middle of the stack at 5000 K, held it at 3200 K for 4.5 ps, cooled it to 1400 K in 9 ps and then to 100 K, and relaxed it. r²SCAN at 500 eV (PAW, Γ point, dipole correction) then relaxed it for up to 12 steps, towards 0.12 eV/Å. Atoms tagged 0 stayed where the potentials put them, and those tagged 2 moved as one body. The undoped stacks' and crystalline oxides' values were calculated beforehand in the DFT code, with the same PAW files. A threshold shift is the vacuum step of a blank, which is the same stack with a layer of HfO₂, less this stack's.", "check_against_measurements": "This method missed its check: for six elements, differences between mean shifts were 0.32 V off, where 0.25 was allowed and predicting no change gives 0.44. That supports a large change's direction, and not its size. The other quantities are unchecked. No measured shift was compared for Lu.", "limits": "There is no silicon channel, gate metal or fixed charge, and the layer was put at the interface by hand. The potentials have no explicit long-range electrostatics. PET-MAD's energies favour large dipoles more than r²SCAN's do, so it probably exaggerates differences between layers. The slab's free faces can set its gap. The melt's height is fixed by an assumed volume for each oxide, which the added thickness mostly repeats.", "note": "This is one small glass. Its step scatters from glass to glass by 0.6 to 1.2 V, depending on the layer, so only the mean of many is a prediction. A state's shares are as the DFT code divides it among the atoms, and another division would give other shares.", "zero_of_the_shifts": "The blank only adds HfO₂ to HfO₂, which should shift nothing, yet its vacuum step lies 0.26 ± 0.05 V from that of the stack with no layer, for an unknown cause. So the zero of these shifts is unsure by about that much, and those from the blank were mostly more negative than the measured ones. This layer's mean shift is negative from the blank and positive from the stack with no layer, so the calculation doesn't show which way it moves a threshold.", "threshold_shift_of_all_cells_V": {"mean": -0.252, "standard_error": 0.076, "cells": 128, "mean_from_the_stack_with_no_layer": 0.013}, "r2SCAN": {"vacuum_step_hafnia_less_silica_eV": -2.185, "slab_gap_eV": 3.953, "highest_filled_state_shares": {"O": 0.91, "Si": 0.03, "Hf": 0.0, "Lu": 0.06}, "lowest_empty_state_shares": {"O": 0.4, "Si": 0.0, "Hf": 0.59, "Lu": 0.0}, "threshold_shift_V": 1.417, "largest_force_left_eV_per_angstrom": 0.145, "dopants": {"Lu": {"effective_coordination_number": 5.06, "oxygen_bond_angstrom": 2.212, "share_of_its_oxygens_on_Si": 0.55, "share_of_its_oxygens_on_Hf": 0.58}}, "Si_O_Si_bridges": 39, "oxygens_on_one_Si": 18, "O_O_bonds": 0}, "structure_from_the_learned_potentials": {"cell_angstrom": [10.5, 10.5, 29.0], "elements": "O Si Si O O Si Si O O Si O O O O O O Si Si O O O O O Si O O O O O Si O O Si Si Si O O O O O Si O Si O O Si O Si O O O O O O Si Si Si O Si O Si O O O O O Si Si Si O O O O O Hf O O O O O Hf O Hf O Hf O O O O Hf O O O O O Hf O Hf Hf O Hf O O Hf Hf O O O O Hf O O Hf O O Hf Hf O Hf Hf O Hf Hf O O O Hf O O O O Hf O Hf O O Hf Hf O O O O O O Lu O O Lu Lu O O Lu Lu O Lu Lu O Lu O O O O O O", "tags": "10001001011011011111001100001111101001110010110010011001110010110010011122221221212122121122222112222121121211221221121211111121211221122211111111111111111111111111", "positions_angstrom": [[1.591, 3.096, 11.085], [0.858, 0.258, 6.611], [0.683, 7.931, 6.263], [0.767, 7.976, 7.893], [6.375, 4.856, 14.807], [5.648, 7.048, 6.517], [1.409, 3.101, 6.676], [5.657, 7.308, 12.359], [6.904, 7.275, 5.465], [1.105, 0.545, 13.08], [0.471, 7.919, 11.953], [8.52, 2.298, 8.138], [6.566, 0.515, 12.745], [5.216, 10.389, 18.166], [2.857, 6.079, 7.983], [2.472, 0.506, 12.179], [0.64, 6.353, 11.647], [6.31, 0.544, 14.409], [9.708, 5.654, 11.559], [2.256, 9.376, 10.054], [10.346, 3.455, 6.418], [1.143, 9.414, 5.729], [0.906, 1.994, 13.772], [9.935, 9.096, 11.526], [4.306, 6.373, 5.862], [8.108, 4.556, 6.917], [7.948, 8.412, 7.55], [8.141, 2.042, 5.665], [8.478, 8.71, 11.952], [7.786, 2.69, 9.537], [7.169, 4.901, 11.875], [1.585, 6.044, 10.366], [4.197, 6.829, 11.894], [8.178, 8.204, 5.929], [7.899, 9.354, 16.425], [1.36, 10.481, 8.134], [1.685, 6.778, 5.735], [3.124, 1.458, 9.756], [6.466, 9.254, 9.536], [4.729, 0.071, 11.094], [8.206, 0.493, 6.219], [6.148, 6.028, 7.666], [5.816, 1.303, 11.443], [6.993, 0.261, 7.314], [1.414, 6.36, 18.33], [3.078, 0.147, 10.697], [1.627, 2.932, 8.263], [8.802, 3.104, 6.742], [10.094, 9.251, 9.899], [5.395, 8.51, 7.247], [6.852, 3.969, 9.168], [6.941, 1.495, 10.269], [4.105, 6.669, 10.263], [9.749, 0.4, 6.733], [2.838, 5.842, 6.389], [2.374, 2.91, 9.712], [8.428, 4.976, 10.858], [8.279, 5.862, 9.433], [6.639, 9.308, 7.982], [1.596, 1.596, 6.043], [1.221, 5.931, 14.665], [2.412, 4.269, 6.103], [3.983, 5.303, 12.504], [6.296, 2.002, 15.155], [9.667, 7.594, 5.74], [8.064, 9.692, 5.224], [2.989, 5.742, 9.549], [0.899, 9.18, 8.984], [7.376, 5.182, 8.234], [8.851, 3.404, 10.535], [10.372, 0.01, 12.206], [3.413, 4.182, 9.643], [4.576, 6.501, 21.965], [4.246, 8.25, 23.776], [3.098, 10.001, 23.35], [7.055, 4.751, 23.729], [8.506, 5.077, 19.899], [9.499, 8.254, 23.773], [7.098, 10.004, 21.77], [3.276, 8.551, 19.551], [0.434, 1.251, 22.243], [2.049, 1.303, 16.16], [5.69, 4.75, 22.251], [9.776, 2.746, 18.805], [3.1, 3.001, 23.347], [1.803, 4.756, 23.726], [0.689, 1.172, 20.152], [7.104, 6.495, 21.768], [3.089, 1.665, 19.348], [6.644, 10.245, 19.491], [4.574, 3.001, 21.957], [4.572, 10.004, 21.965], [9.825, 6.505, 21.96], [1.801, 1.251, 23.716], [9.498, 4.756, 23.776], [9.73, 0.72, 18.611], [0.927, 9.995, 18.327], [8.354, 6.501, 23.353], [5.689, 1.253, 22.254], [9.496, 1.247, 23.771], [8.352, 3.002, 23.358], [4.471, 3.387, 17.17], [1.848, 3.005, 21.763], [1.435, 3.093, 19.482], [4.756, 3.012, 19.173], [7.104, 3.002, 21.772], [4.006, 3.178, 14.146], [9.824, 3.005, 21.967], [8.81, 3.922, 16.129], [6.897, 3.72, 16.355], [9.818, 10.001, 21.955], [7.057, 8.251, 23.721], [5.636, 4.322, 13.049], [1.848, 9.998, 21.762], [1.853, 6.501, 21.763], [8.005, 3.097, 19.827], [6.928, 6.248, 19.282], [4.243, 1.256, 23.775], [1.105, 10.112, 16.273], [3.1, 6.5, 23.351], [8.684, 7.068, 18.38], [2.314, 10.308, 19.719], [2.815, 6.566, 19.687], [4.171, 6.446, 18.209], [0.593, 4.776, 20.22], [2.511, 6.759, 15.224], [0.439, 4.755, 22.248], [2.908, 9.142, 16.492], [1.805, 8.253, 23.72], [6.74, 8.193, 16.578], [0.47, 8.094, 20.212], [8.352, 10.0, 23.352], [7.054, 1.255, 23.73], [10.186, 6.458, 19.489], [1.466, 3.57, 17.578], [4.245, 4.747, 23.77], [0.438, 8.255, 22.245], [5.686, 8.252, 22.251], [6.775, 2.844, 18.301], [5.67, 1.419, 20.213], [5.858, 4.602, 20.088], [9.333, 8.673, 16.154], [8.271, 1.031, 19.973], [6.197, 8.2, 19.803], [6.552, 8.938, 11.511], [1.296, 5.684, 13.009], [6.838, 5.476, 17.462], [2.282, 3.617, 12.994], [2.901, 5.036, 16.971], [3.158, 7.883, 12.482], [7.499, 10.236, 15.114], [0.231, 2.873, 15.952], [4.037, 1.826, 15.686], [10.002, 0.946, 16.634], [8.487, 6.58, 16.268], [3.248, 8.737, 14.339], [5.248, 2.684, 11.911], [4.642, 8.492, 17.595], [1.418, 9.872, 14.234], [8.005, 10.134, 17.904], [4.808, 10.416, 14.648], [1.631, 4.387, 15.102], [10.282, 6.286, 15.203], [3.172, 4.381, 19.501]]}, "structure_after_r2SCAN": {"cell_angstrom": [10.5, 10.5, 29.0], "elements": "O Si Si O O Si Si O O Si O O O O O O Si Si O O O O O Si O O O O O Si O O Si Si Si O O O O O Si O Si O O Si O Si O O O O O O Si Si Si O Si O Si O O O O O Si Si Si O O O O O Hf O O O O O Hf O Hf O Hf O O O O Hf O O O O O Hf O Hf Hf O Hf O O Hf Hf O O O O Hf O O Hf O O Hf Hf O Hf Hf O Hf Hf O O O Hf O O O O Hf O Hf O O Hf Hf O O O O O O Lu O O Lu Lu O O Lu Lu O Lu Lu O Lu O O O O O O", "tags": "10001001011011011111001100001111101001110010110010011001110010110010011122221221212122121122222112222121121211221221121211111121211221122211111111111111111111111111", "positions_angstrom": [[1.717, 3.027, 11.02], [0.858, 0.258, 6.611], [0.683, 7.931, 6.263], [0.767, 7.976, 7.893], [6.575, 4.841, 14.824], [5.648, 7.048, 6.517], [1.409, 3.101, 6.676], [5.371, 7.496, 12.642], [6.904, 7.275, 5.465], [1.238, 0.339, 13.036], [0.465, 7.724, 11.849], [8.52, 2.298, 8.138], [6.772, 0.358, 12.528], [5.678, 10.064, 17.948], [2.857, 6.079, 7.983], [2.497, 0.54, 12.021], [0.728, 6.173, 11.551], [6.664, 0.481, 14.199], [9.782, 5.482, 11.513], [2.288, 9.316, 10.002], [10.346, 3.455, 6.418], [1.143, 9.414, 5.729], [1.064, 1.773, 13.774], [9.956, 8.933, 11.531], [4.306, 6.373, 5.862], [8.108, 4.556, 6.917], [7.948, 8.412, 7.55], [8.141, 2.042, 5.665], [8.497, 8.516, 11.963], [7.744, 2.665, 9.507], [7.183, 4.848, 11.923], [1.654, 5.912, 10.253], [4.166, 6.638, 11.912], [8.178, 8.204, 5.929], [8.393, 9.266, 16.144], [1.36, 10.481, 8.134], [1.685, 6.778, 5.735], [3.246, 1.4, 9.634], [6.494, 9.255, 9.537], [4.736, -0.067, 11.069], [8.206, 0.493, 6.219], [6.148, 6.028, 7.666], [5.809, 1.171, 11.385], [6.993, 0.261, 7.314], [1.836, 6.022, 17.916], [3.123, 0.096, 10.58], [1.627, 2.932, 8.263], [8.802, 3.104, 6.742], [10.109, 9.248, 9.925], [5.395, 8.51, 7.247], [6.852, 3.969, 9.168], [6.811, 1.51, 10.165], [4.241, 6.517, 10.283], [9.749, 0.4, 6.733], [2.838, 5.842, 6.389], [2.477, 2.851, 9.637], [8.438, 4.896, 10.87], [8.273, 5.828, 9.467], [6.639, 9.308, 7.982], [1.596, 1.596, 6.043], [1.452, 5.77, 14.44], [2.412, 4.269, 6.103], [4.218, 5.104, 12.508], [6.616, 2.04, 14.71], [9.667, 7.594, 5.74], [8.064, 9.692, 5.224], [3.085, 5.651, 9.506], [0.899, 9.18, 8.984], [7.376, 5.182, 8.234], [8.788, 3.305, 10.567], [10.42, -0.205, 12.302], [3.54, 4.097, 9.543], [5.216, 6.221, 21.689], [4.886, 7.971, 23.5], [3.738, 9.721, 23.074], [7.695, 4.471, 23.454], [9.149, 4.812, 19.622], [10.139, 7.974, 23.497], [7.738, 9.725, 21.495], [3.807, 8.215, 19.198], [1.074, 0.971, 21.968], [2.418, 0.918, 16.001], [6.331, 4.47, 21.976], [10.399, 2.484, 18.473], [3.741, 2.721, 23.072], [2.443, 4.477, 23.45], [1.302, 0.911, 19.88], [7.744, 6.215, 21.493], [3.688, 1.374, 19.062], [7.162, 9.97, 19.227], [5.214, 2.721, 21.681], [5.212, 9.724, 21.69], [10.465, 6.225, 21.684], [2.441, 0.971, 23.44], [10.138, 4.477, 23.501], [10.287, 0.435, 18.414], [1.429, 9.659, 18.115], [8.994, 6.222, 23.077], [6.329, 0.974, 21.979], [10.136, 0.967, 23.496], [8.992, 2.722, 23.082], [5.114, 3.09, 17.03], [2.488, 2.725, 21.488], [2.081, 2.826, 19.196], [5.34, 2.764, 19.008], [7.744, 2.722, 21.496], [4.106, 3.263, 14.492], [10.464, 2.725, 21.692], [9.178, 3.792, 15.937], [7.263, 3.563, 16.218], [10.458, 9.722, 21.679], [7.697, 7.971, 23.446], [5.791, 4.084, 13.175], [2.488, 9.718, 21.487], [2.493, 6.221, 21.488], [8.635, 2.842, 19.561], [7.553, 6.027, 19.144], [4.883, 0.976, 23.5], [1.443, 9.706, 16.048], [3.74, 6.22, 23.075], [9.195, 6.889, 18.137], [2.902, 9.993, 19.413], [3.263, 6.191, 19.264], [4.525, 6.122, 17.725], [1.251, 4.541, 19.927], [2.862, 6.454, 14.912], [1.079, 4.476, 21.973], [3.344, 8.802, 16.186], [2.445, 7.973, 23.444], [7.269, 8.061, 16.223], [1.132, 7.739, 19.929], [8.992, 9.721, 23.076], [7.694, 0.976, 23.455], [10.751, 6.183, 19.146], [2.207, 3.249, 17.292], [4.885, 4.467, 23.495], [1.078, 7.975, 21.969], [6.326, 7.973, 21.976], [7.383, 2.582, 18.079], [6.248, 1.139, 19.955], [6.5, 4.342, 19.855], [9.851, 8.64, 15.875], [8.84, 0.794, 19.745], [6.75, 7.935, 19.621], [6.58, 8.782, 11.477], [1.439, 5.394, 12.819], [7.286, 5.306, 17.333], [2.447, 3.34, 12.948], [3.502, 4.682, 16.315], [2.922, 7.513, 12.359], [7.9, 10.283, 14.959], [0.582, 2.627, 15.93], [4.353, 1.518, 15.707], [10.433, 0.641, 16.456], [8.801, 6.408, 16.014], [3.665, 8.456, 14.045], [5.166, 2.435, 12.093], [5.08, 8.18, 17.271], [1.772, 9.626, 14.022], [8.487, 9.913, 17.679], [5.212, 10.308, 14.54], [1.687, 4.227, 14.939], [10.573, 6.328, 14.926], [3.79, 4.097, 19.382]]}, "run_times": ["melt and quench of 2 cells with the learned potential PET-MAD, 64 runs (164 atoms): 2,737 to 4,659 s each on 4 vCPUs (AMD EPYC, Intel Xeon).", "r²SCAN relaxation, 128 runs (164 atoms): 130 to 1,307 s each on 16 vCPUs (AMD EPYC, Intel Xeon).", "HSE06 single point, 4 runs (164 atoms): 473 to 563 s each on 16 vCPUs (AMD EPYC)."]}